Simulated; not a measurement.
{"formula": "C6H12N5NaO5", "space_group": "P-1", "property": "refractive index and optical absorption", "method": {"name": "r²SCAN+rVV10 by independent particles, moved to HSE06's gap, without excitons, local fields, phonons or spin–orbit coupling", "program": "dft", "known_error": "In our tests on three crystals of molecules or rare-gas atoms the refractive index was 6 to 9% too high, partly because their relaxed cells are denser than the measured ones."}, "notes": ["Local fields, which are strong in a molecule or a molecular ion, would lower the index most along its bonds, and can halve the birefringence, though they hardly changed a carbonate's.", "The onsets rest on HSE06's gap, which is too narrow in such crystals, and leave out excitons, which lower a real edge and so take back much of that error, or reverse it. In our two tests, that gap lay 0.3 and 0.4 eV above the measured edge of absorption.", "Coordinates of k are in the reciprocal axes of the conventional cell.", "The remaining notes are on the crystal's structure and ground state.", "In a crystal of molecules, the gap in r²SCAN+rVV10 was typically 35 to 45% narrower than by G₀W₀ in our tests."], "structure": {"cell": {"a": 6.812, "b": 7.227, "c": 12.032, "alpha": 79.56, "beta": 83.66, "gamma": 65.34}, "sites": [["Na", "2i", 0.0545, 0.1639, 0.0587], ["C", "2i", 0.136, 0.7056, 0.6292], ["C", "2i", 0.2499, 0.7546, 0.5356], ["C", "2i", 0.4115, 0.2237, 0.5535], ["C", "2i", 0.4362, 0.5982, 0.7411], ["C", "2i", 0.4446, 0.3551, 0.3505], ["C", "2i", 0.464, 0.7259, 0.5436], ["O", "2i", 0.119, 0.58, 0.819], ["O", "2i", 0.1251, 0.6317, 0.1124], ["O", "2i", 0.1655, 0.9117, 0.2191], ["O", "2i", 0.2509, 0.9202, 0.9343], ["O", "2i", 0.3264, 0.3062, 0.0035], ["N", "2i", 0.1581, 0.1746, 0.6534], ["N", "2i", 0.2132, 0.2311, 0.5477], ["N", "2i", 0.2291, 0.628, 0.7305], ["N", "2i", 0.3155, 0.1346, 0.7209], ["N", "2i", 0.478, 0.1636, 0.6603], ["H", "2i", -0.0292, 0.7249, 0.6266], ["H", "2i", 0.0304, 0.5803, 0.1628], ["H", "2i", 0.0567, 0.8898, 0.2749], ["H", "2i", 0.1549, 0.7263, 0.1506], ["H", "2i", 0.1681, 0.8155, 0.4566], ["H", "2i", 0.2813, -0.0008, 0.8643], ["H", "2i", 0.2934, 0.882, 0.2624], ["H", "2i", 0.2757, 0.4213, 0.0472], ["H", "2i", 0.2792, 0.3776, 0.9276], ["H", "2i", 0.2783, 0.385, 0.3392], ["H", "2i", 0.3941, 0.8362, 0.965], ["H", "2i", 0.4977, 0.5352, 0.8248]], "relaxed_in": "r²SCAN+rVV10", "starting_structure": "a measured one from the Crystallography Open Database"}, "values": {"refractive_index_at_long_wavelengths": 1.73, "electronic_permittivity": 2.99, "refractive_index_at_589_nm": 1.79, "refractive_index_at_589_nm_by_polarisation": {"at 24° from b": 1.48, "at 37° from a": 1.75, "at 46° from c": 2.1}, "birefringence_at_long_wavelengths": 0.504, "birefringence_at_589_nm": 0.617, "abbe_number": 14, "onset_of_direct_absorption_at_1_per_μm_eV": 3.84, "onset_above_band_gap_eV": 0.02, "onset_of_direct_absorption_at_10_per_μm_eV": 3.84, "direct_absorption_at_589_nm_per_μm": 0, "efficiency_of_an_ideal_solar_cell_0.5_μm_thick_by_direct_absorption_percent": 0.2}, "ground_state": {"method": "r²SCAN+rVV10", "program": "dft", "energy_above_hull_meV_per_atom": 233, "magnetic_order": "none"}, "notes_on_the_results": {"notes": ["Every transition is moved up by 0.80 eV, which makes the least direct gap 3.84 eV, as in HSE06. The band gap in HSE06 is 3.81 eV, and without phonons nothing is absorbed between the two.", "The transition across r²SCAN+rVV10's least direct gap, at a point near k = (0.11, 0.42, −0.32), is allowed: its Kane energy 2|p|²/m is 1.36 eV, as a mean over polarisations.", "Some polarisation reaches 1 per μm at 3.84 eV, and each has done so by 4.74 eV. But they don't all reach it at once until 5.04 eV.", "Up to 11 eV, the mean ε₂, smoothed by 0.1 eV, has 6 peaks, of which the lowest in energy and the most prominent are 4.3 at 3.9 eV, 3.7 at 4.3 eV, 1.9 at 6.2 eV and 1.4 at 8.2 eV.", "The remaining notes are on the crystal's structure and ground state.", "Its volume ends 7% smaller than in the measured structure from which it began. The calculation leaves out thermal and zero-point expansion."]}, "run_times": {"this_property": ["HSE06 single point with band energies (58 atoms, 12 k-points, bands at 7 k-points): 27 s on 16 vCPUs (AMD EPYC).", "r²SCAN+rVV10 single point with independent-particle optics (58 atoms, 32 k-points, 233 bands, k·p interpolation between the k-points): 34 s on 16 vCPUs (AMD EPYC).", "r²SCAN+rVV10 single point with independent-particle optics (58 atoms, 32 k-points, 1 k-point for the optics, 80 empty bands): 33 s on 16 vCPUs (AMD EPYC).", "Together these used 25 vCPU-minutes."]}}